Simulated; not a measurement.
{"formula": "NpAm6O12", "space_group": "R-3", "property": "magnetic ground state among collinear orders", "method": {"name": "r²SCAN", "program": "dft", "known_error": "On compounds of Ce, Yb and the actinides in our tests, it told rightly whether a magnet has a net moment or is an antiferromagnet in 29 of 41, and gave moments to 30 of 43 that have no magnetic order."}, "notes": ["The moments are spins alone, and a site's is that within a sphere whose radius is about 0.4 of its atom's shortest bond.", "A label such as O1 counts that element's sites, in the structure's order.", "The values with spin–orbit coupling rest on a further run, with no atom moved and the spins started along c. All the others leave it out. A small change in an actinide's spin doesn't show that the coupling matters little.", "Nearly all the compounds of Am from which the hull is built are copies of like elements' compounds, so a missing competing phase is likelier than usual.", "A partly filled 5f shell has several states in r²SCAN, and a calculation can end in one that is up to 0.1 eV per atom above the lowest, with another gap and another ranking of the magnetic orders. In our tests against measurement, r²SCAN bound trivalent americium too weakly, by about 0.8 eV for each Am atom, and tetravalent by 0.4. So it can make americium divalent where it really isn't.", "The moments on neptunium and americium are the spins alone, without the orbital moment, which opposes the spin and is usually as large or larger. The real moments on neptunium and americium, and their order, may be quite different, or they may vanish.", "The ground state's two gaps alone don't show whether spin–orbit coupling has inverted the bands."], "caution": "Some of these results are doubtful; see the notes after them.", "values": {"magnetic_order": "ferromagnetic", "kind_of_order_is_decided_in_this_method": true, "net_moment_μB_per_formula_unit": 37.0, "magnetisation_T": 1.5, "site_moments_μB": {"Np": 1.57, "Am": 5.29, "O1": -0.1, "O2": -0.09}, "with_spin_orbit": {"sizes_of_spin_moments_μB": {"Np": 1.46, "Am": 5.09}, "net_spin_moment_μB_per_formula_unit": 35.85}, "without_it_on_the_same_k_points": {"sizes_of_spin_moments_μB": {"Np": 1.57, "Am": 5.29}, "net_spin_moment_μB_per_formula_unit": 37.0}, "list_of_orders": [{"order": "parallel spins", "energy_meV_per_magnetic_atom": 0}, {"order": "spins opposed in none of the Am–Np pairs at 3.70 Å, 1/3 of the Am–Am pairs at 3.75 Å and half of the Am–Np pairs at 4.15 Å", "energy_meV_per_magnetic_atom": 14.7}, {"order": "spins opposed in none of the Am–Np pairs at 3.70 Å, 4/9 of the Am–Am pairs at 3.75 Å and 1/3 of the Am–Np pairs at 4.15 Å", "energy_meV_per_magnetic_atom": 17.6}, {"order": "Am opposed to Np (spins opposed in all of the Am–Np pairs at 3.70 Å, none of the Am–Am pairs at 3.75 Å and all of the Am–Np pairs at 4.15 Å) (0.4 μB on Np)", "energy_meV_per_magnetic_atom": 19.8}]}, "structure": {"cell": {"a": 10.136, "c": 9.7}, "sites": [["Np", "3a", 0, 0, 0], ["Am", "18f", 0.0459, 0.256, 0.6505], ["O", "18f", 0.0316, 0.2247, 0.4], ["O", "18f", 0.0419, 0.1975, 0.8914]], "relaxed_in": "r²SCAN", "starting_structure": "a guess, made by putting other elements into another crystal's structure, with its cell estimated from like compounds, by learned potentials and a fit to DFT's volumes"}, "ground_state": {"method": "r²SCAN", "program": "dft", "energy_above_hull_meV_per_atom": 0}, "notes_on_the_results": {"notes": ["By their coarse meshes of k-points, the list's energies can be several meV off.", "This is the lowest state found from 16 collinear starts. The list's distances and energies, per Np or Am atom, are from rougher runs with fewer k-points, on the structure relaxed from parallel spins. With the two compared states relaxed and with the full k-points, the best other state of short period (spins opposed in none of the Am–Np pairs at 3.70 Å, 4/9 of Am–Am at 3.75 Å and 1/3 of Am–Np at 4.15 Å) lies 17.1 meV per Np or Am atom higher. An order that turns over less often, as with two layers up and two down, or unevenly, as with one spin in four, lies closer to parallel spins, at +13.9 meV per Np or Am atom with the full k-points, but isn't counted as the best other state. The list leaves out further states, from +27 up.", "r²SCAN puts the filled 5f levels of neptunium and americium too high and the empty ones too low, so the real gap may be much wider than r²SCAN's, as it was by 1.5 to 2 eV in our tests of three dioxides."]}}